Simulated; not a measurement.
{"formula": "Pd8Pt2Ag", "space_group": "C2/m", "property": "magnetic moments under pressure", "method": {"name": "r²SCAN, from cells of slightly less and more volume with the shape and atoms relaxed, at 0 K", "program": "dft", "known_error": "In our tests of r²SCAN on three strongly magnetic metals, the net moment's fall with pressure was within 12% of the measured one in two of them, but three times too small in YFe₂, and in 29 crystals whose d ln m/d ln V was 1 or more, another meta-GGA found no magnetic order in half, and typically differed by a factor of two in the rest."}, "notes": ["The values leave out spin–orbit coupling.", "The remaining notes are on the crystal's structure and ground state.", "The magnetic orders were compared without spin–orbit coupling, which is strong on Pt, and can change which is lowest."], "caution": "The crystal's structure or ground state is in some doubt; see the notes after the results.", "structure": {"cell": {"a": 14.201, "b": 3.933, "c": 6.186, "beta": 104.85}, "sites": [["Pd", "4i", 0.0916, 0, 0.4565], ["Pd", "4i", 0.183, 0, 0.9107], ["Pd", "4i", 0.3628, 0, 0.815], ["Pd", "4i", 0.4537, 0, 0.2752], ["Pt", "4i", 0.2733, 0, 0.365], ["Ag", "2a", 0, 0, 0]], "relaxed_in": "r²SCAN", "starting_structure": "a calculated one from the Alexandria database"}, "values": {"log_moment_slope_with_log_volume": 3.46, "hydrostatic_bulk_modulus_GPa": 185}, "ground_state": {"method": "r²SCAN", "program": "dft", "energy_above_hull_meV_per_atom": 17, "magnetic_order": "ferromagnetic", "kind_of_order_is_decided_in_this_method": false}, "notes_on_the_results": {"notes": ["With 2% less and more volume (steps of 0.02 in ln V), and the shape and atoms relaxed, in the same magnetic order, the pressure changes by +3.92 and −3.50 GPa, which is a bulk modulus of 185 GPa. Each 1% of volume changes a by 0.35%, b by 0.31% and c by 0.34%, and the angles too.", "The integral of the spin density's size, which is 0.33 μB per atom, changes by −7.34% when squeezed and by +6.50% when stretched, so d ln m/d ln V is 3.46. The net moment changes by −0.229 and +0.200 μB per formula unit.", "The remaining notes are on the crystal's structure and ground state.", "The magnetic order is undecided, since the lowest states are too close to rank with confidence. DFT often gives a metal weak moments that the real one lacks, so this one's may not be real.", "Spin–orbit coupling takes the ground state's largest spin moment from 0.38 to 0.25 μB."]}, "run_times": {"this_property": ["r²SCAN relaxation in a fixed cell, 9 runs (11 atoms, 600 k-points, spin-polarised): from 60 s (2 steps) to 2.7 min (3 steps) on 16 vCPUs (Intel Xeon), summing to 15 min."]}}